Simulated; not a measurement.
{"formula": "YPd3S4", "space_group": "Pm-3n", "property": "band gap", "method": {"name": "HSE06, without phonons or spin–orbit coupling", "program": "dft", "known_error": "In our tests HSE06 closed several narrow gaps, of up to 0.3 eV, and an optical one of 0.75 eV. A zero can also be false where the real crystal has a lower symmetry."}, "notes": ["The calculation keeps the crystal's symmetry, so it could miss a gap that needs orbitals or charges to order, or atoms to pair."], "values": {"band_gap_eV": 0.0}, "structure": {"cell": {"a": 6.672}, "sites": [["Y", "2a", 0, 0, 0], ["Pd", "6c", 0.25, 0, 0.5], ["S", "8e", 0.25, 0.25, 0.25]], "relaxed_in": "r²SCAN", "starting_structure": "a calculated one from the Materials Project"}, "ground_state": {"method": "r²SCAN", "program": "dft", "energy_above_hull_meV_per_atom": 4, "band_gap_eV": 0.0, "magnetic_order": "none"}, "run_times": {"this_property": ["HSE06 single point with band energies (16 atoms, 54 k-points, bands at 5 k-points): 98 s on 16 vCPUs (AMD EPYC).", "HSE06 single point (16 atoms, 54 k-points): 32 s on 16 vCPUs (AMD EPYC).", "Together these used 35 vCPU-minutes."]}}